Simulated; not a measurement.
{"fragment": "AlCl2I", "formula": "AlCl2I", "face": "η₂-CuAl(001)", "about": "Part of a network of reactions for the thermal atomic layer deposition of CuAl on itself. The slab was cut from the crystal at rev-vdW-DF2's lattice (a = 12.064, b = 4.085, c = 6.914 Å), and is 11.3 Å thick, with its lowest 70% of atoms held and Al and Cu outermost. That cell is monoclinic, with β = 124.9°. In rev-vdW-DF2 it had the lowest surface energy of 43 endings of 6 low-index faces that aren't polar, each in its smallest cell, at chemical potentials midway between those of the film's equilibria with its two neighbouring solids. In rev-vdW-DF2's tests of this slab with Cl, CO and an adatom, a finer k-mesh than the energies' moved an energy of adsorption by up to 0.02 eV (1.6%), a wider cell (where the site was the same) by 0.01 eV (1.1%), and more held layers by 0.05 eV (3.6%), where the percentages are of those energies' mean size. The film is taken to be this form of the crystal, though it may grow in another, or be amorphous.", "method": "Plane-wave PAW DFT. rev-vdW-DF2 made the structures and vibrations, from starts that learned potentials proposed, and r²SCAN+rVV10, optB88-vdW and RPBE are single points on those structures. optB88-vdW is close kin to rev-vdW-DF2, so their agreement shows little, and RPBE has no dispersion, so it binds large fragments too weakly. A star marks what is adsorbed. Each fragment is alone in its cell on a clean face, where a film that grows is crowded and rough. Energies are electronic, with no zero-point energy unless they say so. The slab is Al60Cu55, with its lowest 80 atoms held, in a cell of 1.23 nm² by 27.5 Å, with a dipole correction. Its k-mesh is 2×2 shifted for structures and 3×3 shifted for energies, which are extrapolated from a Gaussian smearing of 0.2 eV. Each energy had a search for lower electronic states. rev-vdW-DF2's also tested for a magnet, and the other methods have spin only where it found one. Free molecules and solids were relaxed in rev-vdW-DF2 too, in cells and meshes of their own, and each method has one cutoff for them and the slab. Atoms count as bonded within 1.22 times the sum of their covalent radii plus 0.1 Å, and hollows of different stacking aren't told apart. Wavenumbers are with the slab held still, so by the reduced mass the stretch of a bond to one of its atoms is too low, by up to about half where that atom is much the lighter.", "search": "The learned potential PET-MAD relaxed 112 starts, which were made by docking it at random sites. It then tried 64 changes to the lowest. Another learned potential relaxed 144 more starts. DFT relaxed 5 of the proposed structures.", "known_errors": ["Against 9 binding energies of H, O and small molecules on Ru, Rh and Ir, derived from measurements, the mean absolute error was 0.33 eV (29% of the mean size) in rev-vdW-DF2, 0.49 (43%) in r²SCAN+rVV10, 0.33 (29%) in optB88-vdW and 0.29 (25%) in RPBE. In rev-vdW-DF2, all of them were too strong. RPBE's error is mostly that of NH₃ and two alkanes, which it binds too weakly or not at all. In rev-vdW-DF2, 7 differences between them of over 0.2 eV (0.61 on average) were 25% off, and 100% had the right sign. So rev-vdW-DF2 missed our pass mark (0.2 eV and 25%, with differences under 50% off and 85% right in sign). Trends between faces are barely tested. No measured case had a halogen, a precursor or a large ligand, or was on Mo or a compound.", "In all 26 whole reactions that were checked against tabulated enthalpies (of metal halides, carbonyls and RuO₄), all four methods put the way from the gaseous precursor to the film too far uphill, by a mean 1.6 to 1.9 eV a molecule (47% to 57% of the mean size). Their spread doesn't show this error, and how it's shared among the steps is unknown.", "A random 75 early fragments were searched again, about three times as hard and from another seed. In rev-vdW-DF2 that found a state over 0.1 eV lower (3% of a mean formation energy) in 6 of them, by at most 0.8 eV. The larger ones among them had had about 50 to 65 starts on PET-MAD, where later ones have 112."], "first_starts_that_became_something_else_on_PET-MAD": {"AlClI* + Cl*": 2, "AlCl2* + I*": 2}, "adsorption_energy_eV": {"reaction": "AlCl2I(g) → AlCl2I*", "rev-vdW-DF2": -2.3, "r²SCAN+rVV10": -2.42, "optB88-vdW": -2.39, "RPBE": -1.39, "range": "1.03 eV, 48% of their mean size (0.12 eV without RPBE)", "signs": "agree"}, "formation_energy_eV": {"reaction": "Al(solid) + 2 HCl(g) + HI(g) → AlCl2I* + 1.5 H2(g)", "rev-vdW-DF2": -5.2, "r²SCAN+rVV10": -5.44, "optB88-vdW": -5.55, "RPBE": -4.2, "range": "1.35 eV, 26% of their mean size (0.35 eV without RPBE)", "signs": "agree"}, "desorption": {"about": "Whole, by detailed balance with an ideal gas, assuming that every collision sticks with no barrier, on 15 sites a nm². It may react sooner. The adsorbate's atoms vibrate harmonically on a rigid slab, with imaginary modes and those under 50 cm⁻¹ raised to that, which understates the entropy of what is loosely bound.", "°C": [200, 300, 400], "rev-vdW-DF2_zero_point_change_on_adsorbing_eV": 0.01, "free_energy_of_adsorption_at_10_Pa_eV": {"rev-vdW-DF2": [-0.94, -0.66, -0.4], "r²SCAN+rVV10": [-1.06, -0.79, -0.52], "optB88-vdW": [-1.02, -0.75, -0.48], "RPBE": [-0.03, 0.24, 0.51]}, "log10_rate_constant_per_s": {"rev-vdW-DF2": [-6.2, -2.2, 0.7], "r²SCAN+rVV10": [-7.5, -3.2, -0.2], "optB88-vdW": [-7.2, -2.9, 0.0], "RPBE": [3.4, 5.8, 7.5], "range": [10.9, 9.0, 7.7], "range_without_RPBE": [1.3, 1.0, 0.9]}}, "in_rev-vdW-DF2": {"bonded": "Al to 2 Al and 1 Cu; Cl to 1 Al (×2)", "bonds_to_the_slab_Å": {"Al1–Cu(s)": [2.34], "Al1–Al(s)": [3.06, 3.06], "Cl2–Al(s)": [2.4], "Cl3–Al(s)": [2.4]}, "own_bonds_Å": {"Al1–Cl2": 2.32, "Al1–Cl3": 2.32, "Al1–I4": 2.52}, "bader_charge_e": -0.48, "bader_charges_e": {"Al1": 1.98, "Cl2": -0.87, "Cl3": -0.87, "I4": -0.71}, "work_function_eV": {"clean": 4.09, "with_it": 4.73}, "d_band_centre_of_the_bonded_atoms_when_clean_eV": -3.45, "largest_move_of_a_slab_atom_Å": 0.31, "wavenumbers_cm-1": "21 22 58 66 109 118 164 168 178 318 322 384", "poses_and_their_eV_above_it_on_the_structures_mesh": [["Al to 2 Al and 1 Cu; Cl to 1 Al; I to 1 Al", 0.0], ["Al to 2 Al and 1 Cu; Cl to 1 Al (×2)", 0.0], ["Al to 2 Al and 1 Cu; Cl to 1 Al (×2)", 0.02], ["Al to 2 Al and 1 Cu; Cl to 1 Al; I to 1 Al", 0.03], ["Al to 2 Al and 1 Cu; Cl to 1 Al (×2)", 0.11]], "structure_Å": "Al1 0.00 0.00 2.19; Cl2 -2.28 -0.38 2.41; Cl3 0.77 -2.18 2.41; I4 0.80 1.36 4.15; Al(s) -2.21 0.22 0.09; Al(s) 1.26 -1.83 0.09; Cu(s) 0.28 0.48 -0.09"}, "run_times": ["a search for a fragment's poses with the learned potential PET-MAD (119 atoms): 478 s on 16 vCPUs (AMD EPYC).", "relaxations with a learned potential, and not DFT (119 atoms): 19 s on one shared H100.", "rev-vdW-DF2 relaxation of a slab, 6 runs (115 to 119 atoms): 83 to 168 s each on 16 vCPUs (AMD EPYC, Intel Xeon).", "rev-vdW-DF2 single point on a slab, with a search for lower electronic states, 4 runs (115 to 119 atoms): 61 to 696 s each on 16 vCPUs (AMD EPYC, Intel Xeon).", "r²SCAN+rVV10 single point on a slab, with a search for lower electronic states, 2 runs (115 to 119 atoms): 171 to 190 s each on 16 vCPUs (AMD EPYC).", "optB88-vdW single point on a slab, with a search for lower electronic states, 2 runs (115 to 119 atoms): 63 to 266 s each on 16 vCPUs (AMD EPYC, Intel Xeon).", "RPBE single point on a slab, with a search for lower electronic states, 2 runs (115 to 119 atoms): 43 to 53 s each on 16 vCPUs (AMD EPYC).", "rev-vdW-DF2 force constants of an adsorbate by finite differences in the DFT code (119 atoms): 1,429 s on 16 vCPUs (Intel Xeon)."]}